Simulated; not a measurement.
{"formula": "CsTaTeO6", "space_group": "P312", "property": "electric field gradients and quadrupole couplings", "method": {"name": "r²SCAN", "program": "dft", "known_error": "In our tests on 74 crystals, 83 quadrupole couplings of various elements lay typically 10% from the measured ones, and within 25% four times in five, though small ones can be far off."}, "notes": ["The gradients are for atoms at rest. Vzz is the tensor's principal value of largest size. A coupling is the size of eQVzz/h, for the isotope's tabulated quadrupole moment Q (Stone, IAEA, INDC(NDS)-0833, 2021).", "Spin–orbit coupling is left out, which can move the gradients at and beside Ta and Te. In our tests it moved some heavy elements' by next to nothing, and Bi's in Bi₂Se₃ by over half.", "The remaining notes are on the crystal's structure and ground state.", "The gap in r²SCAN is typically 20 to 30% too narrow, by our tests."], "values": {"sites": {"Cs": {"Vzz_1e21_V_per_m2": -11.0, "asymmetry": 0.0, "isotope": "133Cs", "quadrupole_coupling_size_MHz": 0.909, "highest_NQR_line_MHz": 0.195}, "Ta": {"Vzz_1e21_V_per_m2": 10.8, "asymmetry": 0.0, "isotope": "181Ta", "quadrupole_coupling_size_MHz": 825, "highest_NQR_line_MHz": 177}, "Te": {"Vzz_1e21_V_per_m2": -0.31, "asymmetry": 0.0}, "O": {"Vzz_1e21_V_per_m2": 9.37, "asymmetry": 0.14, "Vzz_axis": "at 14° to its shortest bond (to Te)", "isotope": "17O", "quadrupole_coupling_size_MHz": 5.8, "highest_NQR_line_MHz": 1.73}}}, "structure": {"cell": {"a": 5.317, "c": 6.726}, "sites": [["Cs", "1a", 0, 0, 0], ["Ta", "1d", "1/3", "2/3", 0.5], ["Te", "1f", "2/3", "1/3", 0.5], ["O", "6l", 0.4003, 0.0086, 0.6634]], "relaxed_in": "r²SCAN", "starting_structure": "a calculated one from the Alexandria database"}, "ground_state": {"method": "r²SCAN", "program": "dft", "energy_above_hull_meV_per_atom": 106, "magnetic_order": "none"}, "notes_on_the_results": {"notes": ["Among the atoms of O, Vzz lies along 6 different directions.", "By Löwdin's projections, O's p orbital along the axis of Vzz holds 1.51 electrons, and the two across it 1.74 each on average. These counts move charge from anions to cations, so they compare only between sites with like neighbours, and to about 0.03 electron. In our tests such counts followed large changes of a gradient, but not always those of about 10%.", "The remaining notes are on the crystal's structure and ground state.", "The crystal lies 106 meV per atom above another structure of this formula, one from our own calculations in space group Imma."]}, "run_times": {"this_property": ["r²SCAN single point with electric field gradients (9 atoms, 294 k-points): 6 s on 4 vCPUs (AMD EPYC).", "r²SCAN single point (9 atoms, 294 k-points): 8 s on 4 vCPUs (AMD EPYC).", "Together these used 56 vCPU-seconds."]}}